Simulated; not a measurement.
{"formula": "La2Zn2InGa", "space_group": "P3m1", "property": "relaxed structure and formation energy", "method": {"name": "r²SCAN", "program": "dft", "known_error": "On alloys and other crystals with few anions or none in our tests, it missed measured formation enthalpies by 0.05 eV per atom and volumes by 1.5% on average. Its competing phases and elements may have used any of our builds. Put on one zero, their energies agreed within 0.13 meV per atom in nine of ten, but about one magnetic run in fifty ended in another state."}, "notes": ["A learned potential took the relaxation's first steps, and DFT finished it. No distortion of lower symmetry was looked for, except any that an order of spins or orbitals brings, so the crystal may be unstable against one.", "The hull is built from a list of measured and predicted phases of these elements, in the same method. Most of those were relaxed by a learned potential and then loosely by DFT, which in a few left the potential's cell as it was.", "The states at the Fermi level are averaged over about 0.1 eV.", "A label such as La1 counts that element's sites, in the structure's order.", "Our list of phases has no other structure of this formula, so none was compared."], "structure": {"cell": {"a": 4.666, "c": 7.791}, "sites": [["La", "1a", 0, 0, 0], ["La", "1a", 0, 0, 0.4853], ["Zn", "1b", "1/3", "2/3", 0.2082], ["Zn", "1c", "2/3", "1/3", 0.6947], ["In", "1b", "1/3", "2/3", 0.7682], ["Ga", "1c", "2/3", "1/3", 0.2764]], "relaxed_in": "r²SCAN", "before_relaxation": {"source": "a calculated one from the Open Quantum Materials Database", "space_group": "P3m1", "cell": {"a": 4.694, "c": 7.742}, "sites": [["La", "1a", 0, 0, 0], ["La", "1a", 0, 0, 0.4853], ["Zn", "1b", "1/3", "2/3", 0.207], ["Zn", "1c", "2/3", "1/3", 0.6987], ["In", "1b", "1/3", "2/3", 0.7687], ["Ga", "1c", "2/3", "1/3", 0.2746]]}}, "values": {"formation_energy_eV_per_atom": -0.601, "energy_above_hull_meV_per_atom": 13, "cohesive_energy_eV_per_atom": 3.27, "band_gap_eV": 0.0, "states_at_fermi_level_per_eV_per_atom": 0.09, "unenhanced_sommerfeld_coefficient_mJ_per_K2_per_mol_of_atoms": 0.22, "density_g_per_cm3": 6.7, "volume_Å3_per_atom": 24.49, "magnetic_order": "none", "dimensions_of_bonding": 3, "is_polar": true, "nearest_neighbours_Å": {"Zn–Ga": 2.75, "Zn–In": 2.75, "La–Zn": 3.14, "La–Ga": 3.15}, "neighbours": {"La1": "6 Zn (3 at 3.14 and 3 at 3.59 Å), 3 In at 3.24 Å, 3 Ga at 3.45 Å and 2 La at 3.78 and 4.01 Å", "La2": "3 Ga at 3.15 Å, 6 Zn (3 at 3.15 and 3 at 3.45 Å), 3 In at 3.48 Å and 2 La at 3.78 and 4.01 Å", "Zn1": "3 Ga at 2.75 Å, 6 La (3 at 3.14 and 3 at 3.45 Å) and 1 In at 3.43 Å", "Zn2": "3 In at 2.75 Å, 6 La (3 at 3.15 and 3 at 3.59 Å) and 1 Ga at 3.26 Å", "In": "4 Zn (3 at 2.75 and 1 at 3.43 Å) and 6 La (3 at 3.24 and 3 at 3.48 Å)", "Ga": "4 Zn (3 at 2.75 and 1 at 3.26 Å) and 6 La (3 at 3.15 and 3 at 3.45 Å)"}, "lowest_mixture_of_other_formulas": [{"formula": "LaZnGa", "space_group": "P6_3mc", "share_of_atoms": 0.5, "formation_energy_eV_per_atom": -0.627, "structure_is_by_analogy": true}, {"formula": "LaZnIn", "space_group": "P6_3mc", "share_of_atoms": 0.5, "formation_energy_eV_per_atom": -0.6, "structure_is_from": "our own calculations"}], "energy_above_that_mixture_meV_per_atom": 13}, "notes_on_the_results": {"notes": ["The formation energy is relative to double hcp La, hcp Zn, tetragonal In and α-Ga.", "No lower state came from starting with parallel spins.", "It has no gap, as the valence and conduction bands overlap, by at least 0.46 eV."]}, "run_times": {"relaxation_and_ground_state": ["The learned potential PET-MAD, first guess at the structure, which DFT may not use (6 atoms): 10 s on 4 vCPUs (Intel Xeon).", "r²SCAN single point, 5 runs (6 atoms): from 11 s (288 k-points, light settings) to 21 s (756 k-points) on 4 vCPUs (AMD EPYC), summing to 81 s.", "r²SCAN relaxation (6 atoms, 320 k-points, 8 steps): 25 s on 4 vCPUs (AMD EPYC).", "r²SCAN single point with band energies, 3 runs (6 atoms, 375 k-points): from 13 s (bands at 9 k-points) to 29 s (bands at 190 k-points) on 4 vCPUs (AMD EPYC), summing to 57 s.", "r²SCAN single point with band energies (6 atoms, 375 k-points, bands at 628 k-points): 17 s on 16 vCPUs (AMD EPYC).", "Together these used 16 vCPU-minutes."]}}